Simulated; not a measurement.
{"formula": "La4Co3MnO12", "space_group": "P-1", "property": "orbital make-up of the electronic states", "method": {"name": "r²SCAN+U (U = 2.3 eV on Co and 1.7 eV on Mn), with Löwdin's projections of the states", "program": "our DFT code", "known_error": "In our tests on eleven compounds of Cr to Ni, VASP's U, which acts on other orbitals than our DFT code's, gave the d states 1 to 9 points more of the valence edge, in one made the lowest empty state another band's, and moved the d states' centre up by up to 0.4 eV and the anion's p down by up to 0.6 in the five where those were compared, while another choice of orbitals often changes a share by 10 to 60% of itself."}, "notes": ["Our DFT code projects the states on free atoms' orbitals, made orthogonal by Löwdin's method, and our own script averages over energy, so counts and shares are approximate.", "A shell's centre is the mean energy of the middle 80% of its filled states, over all its element's atoms, and its marks are the means around their 10% and 90% points. Its count includes its share of the bonds, so a formally empty shell has one too.", "What a shell has below the lowest energy that is counted, as in the 2s bands of N, O and F, is left out, so its count can be short.", "Energies are from the valence-band top, and states are counted down to −12 eV. A shell may have gaps between its marks, so its centre is a mean and needn't be a level. Weight in a distant band can pull a mark far out, and the centre too.", "The U lowers the filled states of the shell that it acts on and raises the empty ones, so these figures depend on its size.", "The shares of the highest filled and the lowest empty state are means over any states that are degenerate with them. Those within 0.3 eV can differ, since a flatter band nearby can outweigh that state.", "The rest of the states lies in shells that aren't named, such as most elements' outer s, or in no orbital, as between the atoms. Most metals' empty p shells aren't projected on, so their neighbours' counts and shares take in part of that weight.", "The d shell of La is wide enough to take in part of the neighbours' states, so its weight in the filled states can be too high.", "The f shell of La is empty in the free atom, so its count is mixed in from other states, and its weight in the filled states depends much on the projection.", "The remaining notes are on the crystal's structure and ground state.", "In our tests on oxides, the gap in r²SCAN with a U missed measured ones by 0.5 eV on average, and was about as often too wide as too narrow.", "r²SCAN+U can choose the wrong magnetic order, or give one to a crystal that really has none."], "caution": "The crystal's structure or ground state is in some doubt; see the notes after the results.", "structure": {"cell": {"a": 5.512, "b": 5.493, "c": 7.739, "alpha": 89.95, "beta": 89.69, "gamma": 89.82}, "sites": [["La", "2i", 0.0053, 0.5258, 0.7526], ["La", "2i", 0.4949, 0.0248, 0.7513], ["Co", "1a", 0, 0, 0], ["Co", "1b", 0, 0, 0.5], ["Co", "1e", 0.5, 0.5, 0], ["Mn", "1h", 0.5, 0.5, 0.5], ["O", "2i", 0.0665, 0.006, 0.243], ["O", "2i", 0.2211, 0.2664, 0.9644], ["O", "2i", 0.2322, 0.2861, 0.5357], ["O", "2i", 0.2644, 0.7778, 0.9646], ["O", "2i", 0.2884, 0.7705, 0.5374], ["O", "2i", 0.4322, 0.5093, 0.2581]], "relaxed_in": "r²SCAN+U (U = 2.3 eV on Co and 1.7 eV on Mn)", "starting_structure": "a guess, made by putting other elements into another crystal's structure, and relaxing or resizing it with learned potentials"}, "values": {"filled_shells": {"La 5d": {"electrons_per_atom": 1.1, "centre_eV": -3.52, "lower_mark_eV": -5.6, "upper_mark_eV": -1.6}, "La 4f": {"electrons_per_atom": 0.2, "centre_eV": -2.57, "lower_mark_eV": -4.9, "upper_mark_eV": -1.2}, "Co 3d": {"electrons_per_atom": 7.0, "centre_eV": -3.43, "lower_mark_eV": -5.9, "upper_mark_eV": -0.7}, "Mn 3d": {"electrons_per_atom": 4.8, "centre_eV": -4.42, "lower_mark_eV": -6.1, "upper_mark_eV": -1.6}, "O 2p": {"electrons_per_atom": 4.9, "centre_eV": -3.12, "lower_mark_eV": -5.6, "upper_mark_eV": -1.2}}, "shares_within_0.3_eV_of_the_valence_band_top_percent": {"O 2p": 65, "Co 3d": 29, "La 5d": 1, "Mn 3d": 1, "La 4f": 1, "the rest": 3}, "shares_within_0.3_eV_of_the_conduction_band_bottom_percent": {"O 2p": 51, "Co 3d": 36, "Mn 3d": 3, "La 5d": 2, "La 4f": 1, "the rest": 7}, "shares_of_the_highest_filled_state_percent": {"O 2p": 68, "Co 3d": 29, "the rest": 3}, "shares_of_the_lowest_empty_state_percent": {"O 2p": 47, "Co 3d": 34, "Mn 3d": 7, "La 5d": 1, "La 4f": 1, "the rest": 11}, "other_spins_edge_below_the_valence_band_top_eV": 0.33, "other_spins_edge_above_the_conduction_band_bottom_eV": 1.03, "top_and_bottom_have_opposite_spins": false}, "ground_state": {"method": "r²SCAN+U", "program": "our DFT code", "energy_above_hull_meV_per_atom": 3, "magnetic_order": "ferromagnetic"}, "notes_on_the_results": {"notes": ["The remaining notes are on the crystal's structure and ground state.", "The electrons with a U may settle in several states, and this is the lowest that a search found in this cell."]}, "run_times": {"this_property": ["Our DFT code, r²SCAN+U single point with density of states (20 atoms, 144 k-points, 700-point k-mesh for the density of states, spin-polarised): 3.2 min on 16 vCPUs (AMD EPYC)."]}}